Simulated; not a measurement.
{"formula": "La2CuAl", "space_group": "Imm2", "property": "orbital make-up of the electronic states", "method": {"name": "r²SCAN, with Löwdin's projections of the states", "program": "our DFT code", "known_error": "In our tests on 61 crystals, our DFT code and VASP agreed within 0.05 eV on a centre and 1 point on a share nine times in ten, but another choice of orbitals often changes a share by 10 to 60% of itself, and typically moves a centre by 0.1 eV, or by 0.3 for an early metal's d and 0.7 for a metal's p."}, "notes": ["Our DFT code projects the states on free atoms' orbitals, made orthogonal by Löwdin's method, and our own script averages over energy, so counts and shares are approximate.", "A shell's centre is the mean energy of the middle 80% of its filled states, over all its element's atoms, and its marks are the means around their 10% and 90% points. Its count includes its share of the bonds, so a formally empty shell has one too.", "Energies are from the Fermi level, and states are counted down to −12 eV, or −17 for La 5d and Al 3p. A shell may have gaps between its marks, so its centre is a mean and needn't be a level. Weight in a distant band can pull a mark far out, and the centre too.", "Densities of states are of both spins, and are converged to about 5%, except beside narrow peaks and in dips. Those at the Fermi level are averaged over about 0.1 eV, so beside a steep edge they take in its tail.", "The rest of the states lies in shells that aren't named, such as most elements' outer s, or in no orbital, as between the atoms. Most metals' empty p shells aren't projected on, so their neighbours' counts and shares take in part of that weight.", "The d shell of La is wide enough to take in part of the neighbours' states, so its weight in the filled states and at the Fermi level can be too high.", "The f shell of La is empty in the free atom, so its count is mixed in from other states, and its weight in the filled states and at the Fermi level depends much on the projection."], "values": {"filled_shells": {"La 5d": {"electrons_per_atom": 2.4, "centre_eV": -1.59, "lower_mark_eV": -4.4, "upper_mark_eV": -0.3}, "La 4f": {"electrons_per_atom": 0.2, "centre_eV": -1.19, "lower_mark_eV": -3.4, "upper_mark_eV": -0.2}, "Cu 3d": {"electrons_per_atom": 9.7, "centre_eV": -3.17, "lower_mark_eV": -3.5, "upper_mark_eV": -2.6}, "Al 3p": {"electrons_per_atom": 2.1, "centre_eV": -1.89, "lower_mark_eV": -4.3, "upper_mark_eV": -0.5}}, "states_at_the_fermi_level_per_eV_per_atom": 0.82, "mean_states_per_eV_per_atom_in_ranges_from_the_fermi_level": {"−1.5 to 0 eV": 0.84, "−0.3 to 0 eV": 0.63, "0 to 0.3 eV": 1.07, "0 to 1.5 eV": 0.92}, "shares_at_the_fermi_level_percent": {"La 5d": 63, "Al 3p": 12, "La 4f": 8, "Cu 3d": 4, "the rest": 12}, "states_at_the_fermi_level_per_eV_per_atom_of_its_element": {"La 5d": 1.04, "La 4f": 0.14, "Cu 3d": 0.13, "Al 3p": 0.41}}, "structure": {"cell": {"a": 3.677, "b": 5.066, "c": 10.608}, "sites": [["La", "2a", 0, 0, 0], ["La", "2b", 0, 0.5, 0.1997], ["Cu", "2a", 0, 0, 0.4446], ["Al", "2b", 0, 0.5, 0.7893]], "relaxed_in": "r²SCAN", "starting_structure": "a calculated one from the Alexandria database"}, "ground_state": {"method": "r²SCAN", "program": "our DFT code", "energy_above_hull_meV_per_atom": 46, "magnetic_order": "none"}, "notes_on_the_results": {"notes": ["Within 1.5 eV of the Fermi level the density of states, per eV and atom and averaged over about 0.1 eV, is highest (2.17) at the upper end of that range. Within 1.5 eV of the Fermi level it is lowest (0.50) at +0.55 eV.", "The remaining notes are on the crystal's structure and ground state.", "Another structure of this formula, one from Alexandria in space group P2_1/m, lies 19 meV per atom below the crystal."]}, "run_times": {"this_property": ["Our DFT code, r²SCAN single point with density of states (4 atoms, 10×10×10 k-mesh, 19×19×19 k-mesh for the density of states): 59 s on 16 vCPUs (Intel Xeon)."]}}